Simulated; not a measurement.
{"film": "CoAl", "face": "CoAl(110)", "precursor": "Co(EtCp)2", "co_reactants": ["Al(CH3)3", "H2"], "abbreviations": {"EtCpH": "1-ethylcyclopentadiene, C7H10", "EtCp": "ethylcyclopentadienyl, C7H9"}, "about": "A calculated cycle of thermal atomic layer deposition (ALD), in growth on one face of the film itself, so it says nothing of nucleation on another material. Its values are calculated, and use a measurement only where they say so. The precursor and the process may never have been tried, and volatility wasn't calculated. * marks an adsorbed species, (g) a gas and (s) a solid. Formulas show which atoms are joined, and no multiple bonds.", "caveat": "In rev-vdW-DF2's tests of this slab with Cl, CO and an adatom, a finer k-mesh than the energies' moved an energy of adsorption by up to 0.02 eV (0.8%), a wider cell (where the site was the same) by 0.006 eV (0.3%), and more held layers by 0.04 eV (1.9%), where the percentages are of those energies' mean size. The clean slab has no moment in rev-vdW-DF2, but r²SCAN+rVV10 has a magnetic state that is 41 meV an atom lower, which isn't used.", "series": ["Thermal ALD on CoAl(110) with Al(CH3)3 and then H2, in which the metal's precursor changes", "Thermal ALD on CoAl(110) from Co(EtCp)2, in which the co-reactant changes", "Thermal ALD from Co(EtCp)2 and Al(CH3)3 and then H2, in which the film or its face changes"], "conditions": "Co(EtCp)2 at 10 Pa for 2 s, then Al(CH3)3 at 100 Pa for 10 s, then H2 at 100 Pa for 10 s, each followed by 5 s in vacuum. Single Al(CH3)3 units are in equilibrium with larger molecules, which are taken to land as such units with no barrier.", "method": {"slab": "The slab was cut from the crystal at rev-vdW-DF2's lattice (a = 2.839 Å), and is 6.2 Å thick, with its lowest 50% of atoms held and Al and Co outermost. It's the face that NiAl and RhAl have lowest in rev-vdW-DF2, and its surface energy is 5% above that of CoAl's own lowest, (210), at the middle of the film's range of chemical potentials.", "dft": "Plane-wave PAW DFT in our DFT code. Each adsorbed fragment and each step was calculated alone on a slab about 11 to 14 Å wide. Learned potentials proposed poses and paths, and rev-vdW-DF2 gave the structures and the adsorbates' harmonic vibrations. r²SCAN+rVV10, optB88-vdW and RPBE are single points on those. optB88-vdW is close kin to rev-vdW-DF2, so their agreement shows little. RPBE has no dispersion, and can leave a molecule unbound on those structures, which acts as a false barrier to its landing, so its kinetics means little for bulky precursors. r²SCAN+rVV10 would make this slab a magnet, so for states with a moment it ran without spin, and rev-vdW-DF2's change with spin was added. ", "network": "The steps were listed by rule: the loss of each ligand, the scissions of small fragments, chosen transfers of H and of ligands, and the ways to volatile products. A step outside that list may be faster. A metal complex or silane that any of our cycles doses is taken only in the pose in which it lands, even where a step makes it on the face. Some have a form that is lower by 0.2 to about 2 eV, so such a step can be far too slow. A larger ligand breaks down only by the one or two routes that a rough search with the learned potential PET-MAD found easiest, and takes H in one order. That choice matters: for one Ru precursor, adding other cycles' carbon fragments cut the growth 7 to 600 times, and the precursor's own deposition thousands of times. The co-reactant by itself runs on all this cycle's steps, which depend on the precursor's ligands, so its own deposit, and whether growth counts as self-limited, can differ greatly between cycles on one face.", "rates": "Harmonic transition-state theory, on the adsorbates' own modes less a saddle's lowest, with those under 50 cm⁻¹ raised to that, and ideal gases with their full entropy. There's no tunnelling, and equivalent paths count once. Diffusion and a molecule's landing in its adsorbed state are assumed to have no barrier. An atom joins or leaves a solid, with no barrier, as a bare adatom. On a flat face a lone one usually lies well above the solid, so the last ligand may leave more easily at a real step or island. A metal atom can also do so with one of the face's O, as at a kink, and in a further run with one halogen. Either can give etching, which may or may not be real. Where DFT's layers of a compound film's own elements, or of Al or Zn, gather into islands, atoms also pass straight between those and the solids, which can speed etching as well as growth, though a step's values are a lone adatom's. Other atoms first have to leave theirs.", "simulation": "Our own mean-field rate equations, with 15 sites a nm² and nothing fitted to measurements, ran from the clean face for up to 100 cycles. Residues can go on building up for thousands, so even a growth that isn't marked as still changing may later fall, or stop. By-products never return, one with a metal, Si or B but no C or H leaves no faster than its vapour pressure in that functional allows (where it isn't also a reactant, and the calculated solids and 100 Pa of O2 can make it up; RPBE's is often many powers of ten above the others', and can give false etching), and the face keeps its structure. In a cycle, residues stay on top and block the face, and a solid that their chemical potentials favour is only noted. The precursor was also run by itself, on the steps that all its cycles on this face share, and once more with its metal's carbides, nitrides, oxides and phosphides free to grow and one atomic layer of the film within reach. Any carbon of its own can also become graphite, with no barrier, in a third such run, and in no other. In those three its own O, and its N except on a nitride, are crowded as its other fragments are. No other solid has a surface of its own, so the model can miss the growth of an oxide that ends a real window. The cycles ended sooner only where they repeated exactly, or were very slow to integrate. Any others are marked as still changing if their deposit varied by over 5% plus 0.005 atoms a nm² in the last 30, unless they swing. A swing's mean can depend on the time steps. The metal and each calculated compound of the film's two elements can grow, with no barrier to nucleation or to mixing, though a bare metal atom reaches a compound only through its pure solid, and one atomic layer of the earlier film can react in each cycle, or in the whole of a reactant's run by itself. Many windows rest on that depth. Bare foreign adatoms that are under 1e-20 a site name no solid, unless the face also holds islands of them, or bare carbon chains.", "crowding": "A fragment's binding weakens as in DFT's layers of it, or of one with the same two or more atoms other than H, and steeply beyond the densest, which a small cell can make too sharp for a large ligand. Any other, and NH3, is raised by the layer's spreading pressure times its van der Waals footprint, and if it's volatile by at most its binding. Any attraction in DFT's layers is left out, unless single atoms gather into islands. A gas with a calculated vapour pressure counts as volatile above 1e-4 Pa, a sharp switch that can itself start or stop the growth. Only this cycle's own layers lend their curves, so another cycle on this face may crowd the same fragment differently. A molecule that may lie on top of the layer takes almost no room, so one that evaporates slowly can pile up past a layer. A metal complex's saddle is raised as its reactants are, and any other by the mean of its two sides. There are no hydrogen bonds between unlike species, so NH3 and H2O are hindered too much. In 5678 of our rev-vdW-DF2 calculations of a fragment or a saddle in a layer of another, made after this rule was chosen, the mean rise was 0.52 eV, and 0.80 eV by this rule, whose mean error was 0.50 eV (77% of the rises' mean size). 40% of those layers were of O, CO, Cl or F, and 75% on pure metals. A full layer can jam, since a step's products need their whole size in it, which can give a false lack of growth. Growth can be very sensitive to those sizes: making one residue 7% smaller cut one cycle's a hundredfold, and giving fragments that differ only in H their own sizes, in place of one, moved some onsets by over 200 K, in several functionals alike. The model also assumes that H crowds only H, that bare metal atoms crowd only each other, that a co-reactant's own O, N, halogen, Si, B, Al or Zn species crowd only each other (but for O beside a halide or oxide precursor), and that all the rest crowd each other. In DFT's layers those groups do crowd each other. The assumption stands in for a real layer's defects and for reactions on top of it, so the groups' amounts can add up to more than a real face holds. One further run has a single group. Where a layer was calculated in two cells, and its lone fragment binds more strongly in the wider one than in the narrower, that gain is left out, as is any smaller repulsion."}, "checks_against_measurements": ["This model missed our pass mark against published processes (70% of each outcome right, and temperatures within 50 K, better than guessing their median and 75% in order). So did an earlier version, whose cases guided its changes. It ran at its own doses, on flat faces, and is fitted to no case, but wasn't built blind to any. Growth counted, self-limited or not, at any temperature that the paper tried, unless one foreign solid stayed favoured. The figures are rev-vdW-DF2's. Its new cases are too few for a pass. Of 6 processes that grew the metal, it grew it in 3, but all of those are just old cases with one more dose. In 6 that grew an oxide or a nitride, it grew no metal, but nothing else either. For 7 precursors, its temperatures of decomposition were a mean 219 K from the published ones (42% of the absolute temperature; +162 K with its sign), or 120 K (23%; +40 K) if their carbon can become graphite, against 85 K for guessing their median. Many of the published ones are only upper bounds, and one is disputed. On the old cases, which are no test of the changes, it grew the metal in 19 of the 24 that did (RPBE in 4, and rev-vdW-DF2 in 2 if every adsorbate crowds every other), and wrongly in 3 of the 11 that didn't. It was off by 78 K (16%; +58 K) in 18 lowest reported temperatures of growth, against 47 K for guessing, and by 267 K (50%; +255 K) in 8 of decomposition, or 126 K (24%; +37 K) with graphite, against 86 K. Temperatures outside 50 to 650 °C count as those ends, and without graphite 9 of the 15 precursors didn't decompose below 650 °C. Most of the processes that grew the metal burn the ligands of Ru, Rh or Ir, and none confirms the model's growth from a chloride, or of a silicide or an aluminide.", "Against the tabulated enthalpies of 26 whole reactions of 12 precursors (halides, carbonyls and RuO₄), for each molecule of precursor, the mean absolute error was 1.57 eV (47% of the mean size) in rev-vdW-DF2, 1.59 (47%) in r²SCAN+rVV10, 1.94 (57%) in optB88-vdW and 1.76 (52%) in RPBE. Every one was too far uphill in every method, so the methods' spread doesn't show this error. VASP repeated three of them in all but RPBE, and was a further 0.05 to 0.36 eV uphill (2% to 13% of the error). In rev-vdW-DF2, 93 differences between them of over 0.3 eV (5.1 on average) were 15% off, and 95% had the right sign. So rev-vdW-DF2 missed our pass mark (0.5 eV and 15%). For 3 that burn two precursors' ligands, the mean absolute error was 5.53 eV (8.9% of the mean size) in rev-vdW-DF2, 4.46 (7.1%) in r²SCAN+rVV10, 5.67 (9.1%) in optB88-vdW and 4.88 (7.8%) in RPBE. So rev-vdW-DF2 missed our pass mark (the same).", "Against 15 barriers of small molecules on Ru, Rh, Ir and NiAl, derived from measurements (three are those of functionals that match molecular beams, one of them RPBE), the mean absolute error was 0.41 eV (46% of the mean size) in rev-vdW-DF2, 0.50 (55%) in r²SCAN+rVV10, 0.35 (39%) in optB88-vdW and 0.16 (18%) in RPBE. On average rev-vdW-DF2 put the 7 from the gas 0.56 eV (77%) too low, the 5 splittings on the surface 0.29 eV (31%) too low and the 3 recombinations 0.28 eV (22%) too high. In rev-vdW-DF2, 29 differences between them of over 0.2 eV (0.87 on average) were 58% off, and 86% had the right sign. So rev-vdW-DF2 missed our pass mark (0.2 eV and 25%, with differences under 50% off and 85% right in sign). RPBE met it. Trends between faces are barely tested. No measured case had a halogen, a precursor or a large ligand, or was on Mo or a silicide.", "Against 9 binding energies of H, O and small molecules on Ru, Rh and Ir, derived from measurements, the mean absolute error was 0.33 eV (29% of the mean size) in rev-vdW-DF2, 0.49 (43%) in r²SCAN+rVV10, 0.33 (29%) in optB88-vdW and 0.29 (25%) in RPBE. In rev-vdW-DF2, all of them were too strong. RPBE's error is mostly that of NH₃ and two alkanes, which it binds too weakly or not at all. In rev-vdW-DF2, 7 differences between them of over 0.2 eV (0.61 on average) were 25% off, and 100% had the right sign. So rev-vdW-DF2 missed our pass mark (0.2 eV and 25%, with differences under 50% off and 85% right in sign). Trends between faces are barely tested. No measured case had a halogen, a precursor or a large ligand, or was on Mo or a compound."], "this_network": {"fragments": 56, "steps": {"with a saddle": 67, "with no saddle on their lowest proposed path": 7, "with an estimated top": 2}, "layers": 10}, "how_steps_are_given": "Each functional's list is the reaction energy and the barrier (electronic, in eV), and log10 of the rate constant per second at 200, 300 and 400 °C. All are for the bare face, and count from reactants that lie apart, so crowding changes them. A rate is the constant times each reactant's coverage, and a landing's is for one site at its dose's pressure. The bonds and the prefactor are rev-vdW-DF2's, and the prefactor goes with the electronic barrier at 300 °C. The lists of fastest steps rank only scissions, chosen transfers and desorption, and not additions or most other reverse steps, which may be faster.", "cycle": {"simulation": "rev-vdW-DF2's at 425 °C", "outcome": "self-limited growth, off the film's composition, with solid Al4C3 favoured", "its last cycle's balance for each Co atom, to two figures, without traces but with side reactions, which an endless supply of gas can make huge": "Co(EtCp)2(g) + 10 Al(CH3)3(g) + 7.3 H2(g) → 0.021 Co2Al5(s) + 0.48 Co2Al9(s) + 5.7 Al(s) + 12 C2H4(g) + 1.3 C2H2(g) + 0.19 CH3(g) + 19 CH4(g)", "route": "One closed route along that cycle's net flows, for one unit of Co2Al9. Others run beside it, so its net reaction needn't be the balance.", "net": {"reaction": "2 Co(EtCp)2(g) + 9 Al(CH3)3(g) + 47/2 H2(g) → Co2Al9(s) + 14 C2H4(g) + 27 CH4(g)", "electronic energy, and free energy at 200, 300 and 400 °C with each gas at 1 bar, in eV": {"rev-vdW-DF2": [-17.88, -17.8, -18.47, -19.0], "r²SCAN+rVV10": [-18.72, -18.64, -19.31, -19.84], "optB88-vdW": [-16.82, -16.75, -17.41, -17.94], "RPBE": [-21.52, -21.45, -22.11, -22.64]}, "agreement": "The functionals agree on the sign at 300 °C, where they differ by up to 4.70 eV, or 24% of its mean size.", "by_other_methods": {"about": "Enthalpy at 298 K, partly from measurement. The gases and the solid's free atoms are in each method, in Gaussians, with rev-vdW-DF2's vibrations. The atoms condense by their elements' measured enthalpies of sublimation (CRC Handbook, 2000), and a compound forms from its elements in rev-vdW-DF2. It has no spin–orbit coupling, whose lowering of a heavy atom would put deposition further downhill. No rate or simulation uses it. Against the tabulated enthalpies of 12 reductions of gaseous halides and oxides by H₂, the mean absolute error was 0.46 eV (20% of the mean size) in ωB97M-V, 0.55 (23%) in ωB97M(2) and 0.35 (15%) in CCSD(T). So ωB97M-V missed our pass mark (0.5 eV and 15%). On the 26 reactions by which the slabs' methods were checked, the mean absolute error was 0.72 eV (21% of the mean size) in ωB97M-V, 0.85 (25%) in ωB97M(2) and 0.32 (9.4%) in CCSD(T). On the 3 that burn ligands, the mean absolute error was 1.68 eV (2.7% of the mean size) in ωB97M-V, 1.68 (2.7%) in ωB97M(2) and 0.32 (2.1%) in CCSD(T) (on the 1 that gave a value). No scored case had Rh or Ir. The double hybrid ωB97M(2) can break down on Ni and Co complexes: it gives 4.0 eV for Ni(CO)4 → Ni + 4 CO, over twice CCSD(T)'s 1.9. No scored case had Co.", "enthalpy_at_25_°C_eV": {"ωB97M-V": -15.56, "ωB97M(2)": -12.51}}}, "doses": [{"dose": "Co(EtCp)2", "sum": "2 Co(EtCp)2(g) + 9 Al* → Co2Al9(s) + 4 CCHCHCC* + 2 CCHCC* + 13 H2(g)", "steps": [{"step": "Co(EtCp)2(g) → Co(EtCp)2*", "times": "2", "rev-vdW-DF2": [-1.73, 0.0, 3.7, 3.7, 3.6], "r²SCAN+rVV10": [-1.8, 0.0, 3.7, 3.7, 3.6], "optB88-vdW": [-1.65, 0.0, 3.7, 3.7, 3.6], "RPBE": [0.12, 0.12, -4.4, -4.1, -3.8]}, {"step": "Co(EtCp)2* → Co(cyclo[C(CHCH3)CHCHCHCH])(EtCp)* + H*", "times": "2", "rev-vdW-DF2": [-0.79, 0.62, 7.2, 8.3, 9.0], "r²SCAN+rVV10": [-0.93, 0.66, 6.8, 7.9, 8.7], "optB88-vdW": [-0.49, 0.67, 6.7, 7.9, 8.7], "RPBE": [0.36, 0.77, 5.7, 7.0, 7.9], "bonds_at_the_saddle": "C–H 1.44 Å", "log10_prefactor": 13.8}, {"step": "Co(cyclo[C(CHCH3)CHCHCHCH])(EtCp)* → Co(EtCp)* + cyclo[C(CHCH3)CHCHCHCH]*", "times": "2", "note": "Its lowest proposed path had no saddle. Any further barrier is the height of a pose on that path over the lowest one.", "rev-vdW-DF2": [-1.03, 0.18, 10.9, 11.3, 11.7], "r²SCAN+rVV10": [-1.05, 11.2, 11.6, 11.9], "optB88-vdW": [-1.26, 0.08, 12.0, 12.2, 12.4], "RPBE": [-1.84, 0.0, 13.0, 13.1, 13.1], "log10_prefactor": 12.9}, {"step": "Co(EtCp)* → Co(cyclo[C(CHCH3)CHCHCHCH])* + H*", "times": "2", "rev-vdW-DF2": [-0.25, 0.68, 7.2, 8.2, 8.9], "r²SCAN+rVV10": [0.74, 6.5, 7.6, 8.4], "optB88-vdW": [0.0, 0.72, 6.8, 7.8, 8.6], "RPBE": [0.31, 0.89, 5.0, 6.3, 7.3], "bonds_at_the_saddle": "C–H 1.75 Å", "log10_prefactor": 14.1}, {"step": "Co(cyclo[C(CHCH3)CHCHCHCH])* → Co* + cyclo[C(CHCH3)CHCHCHCH]*", "times": "2", "rev-vdW-DF2": [0.5, 0.93, 3.3, 5.0, 6.2], "r²SCAN+rVV10": [-0.1, 2.2, 3.8], "optB88-vdW": [0.44, 0.88, 3.9, 5.5, 6.6], "RPBE": [1.03, 2.3, 4.2, 5.5], "bonds_at_the_saddle": "Co–C 2.36 Å", "log10_prefactor": 13.2}, {"step": "cyclo[C(CHCH3)CHCHCHCH]* → cyclo[C(CHCH2)CHCHCHCH]* + H*", "times": "4", "rev-vdW-DF2": [-0.58, 0.26, 10.9, 11.1, 11.3], "r²SCAN+rVV10": [-0.69, 0.18, 11.7, 11.8, 11.9], "optB88-vdW": [0.41, 9.3, 9.8, 10.2], "RPBE": [-0.26, 0.55, 7.8, 8.5, 9.1], "bonds_at_the_saddle": "C–H 1.43 Å", "log10_prefactor": 13.4}, {"step": "cyclo[C(CHCH2)CHCHCHCH]* → cyclo[C(CHCH)CHCHCHCH]* + H*", "times": "4", "rev-vdW-DF2": [-0.23, 0.35, 11.1, 11.5, 11.8], "r²SCAN+rVV10": [-0.23, 0.35, 11.0, 11.4, 11.7], "optB88-vdW": [-0.13, 0.47, 9.7, 10.4, 10.8], "RPBE": [9.9, 10.5, 10.9], "bonds_at_the_saddle": "C–H 1.68 Å", "log10_prefactor": 14.5}, {"step": "cyclo[C(CHCH)CHCHCHCH]* → cyclo[C(CCH)CHCHCHCH]* + H*", "times": "4", "rev-vdW-DF2": [-0.34, 0.7, 6.9, 8.0, 8.8], "r²SCAN+rVV10": [-0.56, 0.59, 8.1, 9.0, 9.6], "optB88-vdW": [-0.25, 0.78, 6.0, 7.2, 8.1], "RPBE": [-0.24, 0.8, 5.8, 7.1, 8.0], "bonds_at_the_saddle": "C–H 1.54 Å", "log10_prefactor": 14.1}, {"step": "cyclo[C(CCH)CHCHCHCH]* → cyclo[C(CCH)CCHCHCH]* + H*", "times": "4", "rev-vdW-DF2": [0.04, 0.67, 7.5, 8.6, 9.4], "r²SCAN+rVV10": [0.1, 0.78, 6.4, 7.7, 8.6], "optB88-vdW": [-0.01, 0.63, 8.0, 9.0, 9.7], "RPBE": [-0.07, 0.57, 8.6, 9.5, 10.1], "bonds_at_the_saddle": "C–H 1.68 Å", "log10_prefactor": 14.5}, {"step": "cyclo[C(CCH)CCHCHCH]* → cyclo[C(CC)CCHCHCH]* + H*", "times": "4", "rev-vdW-DF2": [0.17, 1.06, 3.4, 5.2, 6.5], "r²SCAN+rVV10": [0.13, 1.08, 3.2, 5.0, 6.3], "optB88-vdW": [0.18, 1.08, 3.2, 5.0, 6.3], "RPBE": [0.23, 1.13, 2.7, 4.6, 6.0], "bonds_at_the_saddle": "C–H 1.56 Å", "log10_prefactor": 14.5}, {"step": "cyclo[C(CC)CCHCHCH]* → CCHCHCHCCC*", "times": "4", "rev-vdW-DF2": [0.21, 0.87, 4.8, 6.4, 7.5], "r²SCAN+rVV10": [0.2, 0.93, 4.2, 5.9, 7.0], "optB88-vdW": [0.2, 0.84, 5.0, 6.6, 7.6], "RPBE": [0.2, 0.81, 5.4, 6.8, 7.9], "bonds_at_the_saddle": "C–C 2.18 Å", "log10_prefactor": 14.0}, {"step": "CCHCHCHCCC* → CCHCHCHC* + C2*", "times": "4", "rev-vdW-DF2": [-0.69, 0.33, 9.8, 10.3, 10.7], "r²SCAN+rVV10": [-0.68, 0.27, 10.3, 10.8, 11.1], "optB88-vdW": [-0.75, 0.34, 9.6, 10.2, 10.6], "RPBE": [-0.79, 0.36, 9.4, 10.0, 10.5], "bonds_at_the_saddle": "C–C 1.86 Å", "log10_prefactor": 13.2}, {"step": "CCHCHCHC* → CCHCHCC* + H*", "times": "4", "rev-vdW-DF2": [0.36, 1.83, -4.7, -1.6, 0.6], "r²SCAN+rVV10": [0.25, 1.78, -4.2, -1.1, 1.0], "optB88-vdW": [0.44, 1.93, -5.7, -2.4, -0.1], "RPBE": [0.56, 2.08, -7.3, -3.7, -1.2], "bonds_at_the_saddle": "C–H 1.55 Å", "log10_prefactor": 14.5}, {"step": "C2* + H* → CHC*", "times": "2", "rev-vdW-DF2": [-0.28, 1.02, 2.3, 4.2, 5.5], "r²SCAN+rVV10": [-0.32, 1.02, 2.3, 4.2, 5.5], "optB88-vdW": [-0.27, 1.06, 1.8, 3.8, 5.2], "RPBE": [-0.35, 0.99, 2.5, 4.4, 5.7], "bonds_at_the_saddle": "C–H 1.62 Å", "log10_prefactor": 13.1}, {"step": "CHC* + C2* → CCHCC*", "times": "2", "rev-vdW-DF2": [-0.45, 0.74, 4.9, 6.3, 7.3], "r²SCAN+rVV10": [-0.42, 0.66, 5.7, 6.9, 7.8], "optB88-vdW": [-0.37, 0.85, 3.7, 5.3, 6.4], "RPBE": [-0.64, 0.68, 5.6, 6.8, 7.7], "bonds_at_the_saddle": "C–C 2.13 Å", "log10_prefactor": 12.8}, {"step": "2 H* → H2*, with no saddle by assumption", "times": "13", "note": "Many starts of H2* fell apart as they relaxed on the learned potential PET-MAD, so the simulation lets it split and rejoin with no saddle, beside any path that has one. DFT didn't test that.", "reaction_energy_eV": {"rev-vdW-DF2": 1.43, "r²SCAN+rVV10": 1.67, "optB88-vdW": 1.3, "RPBE": 1.2}}, {"step": "H2* → H2(g)", "times": "13", "rev-vdW-DF2": [0.04, 0.04, 11.6, 11.5, 11.4], "r²SCAN+rVV10": [0.04, 0.04, 11.7, 11.6, 11.5], "optB88-vdW": [0.05, 0.05, 11.5, 11.4, 11.3], "RPBE": [0.0, 0.0, 12.1, 11.9, 11.8], "log10_prefactor": 11.9}, {"step": "Co* → Co(s)", "times": "2", "note": "r²SCAN+rVV10's energy is left out, since the adatom's borrowed change with spin wouldn't cancel against the solid's own. That functional's simulation still uses it.", "reaction_energy_eV": {"rev-vdW-DF2": -0.96, "optB88-vdW": -0.91, "RPBE": -0.7}}, {"step": "2/9 Co(s) + Al* → 1/9 Co2Al9(s)", "times": "9", "reaction_energy_eV": {"r²SCAN+rVV10": 0.2, "optB88-vdW": 0.17, "RPBE": -0.04}}]}, {"dose": "Al(CH3)3", "sum": "9 Al(CH3)3(g) + 18 Al* → 27 Al(CH3)*", "steps": [{"step": "Al(CH3)3(g) → Al(CH3)3*", "times": "9", "rev-vdW-DF2": [-1.33, 0.0, 5.0, 4.9, 4.9], "r²SCAN+rVV10": [-1.7, 0.0, 5.0, 4.9, 4.9], "optB88-vdW": [-1.21, 0.0, 5.0, 4.9, 4.9], "RPBE": [-0.18, 0.0, 0.6, 0.4, 0.4]}, {"step": "Al(CH3)3* → Al(CH3)2* + CH3*, with no saddle by assumption", "times": "9", "note": "Many starts of Al(CH3)3* fell apart as they relaxed on the learned potential PET-MAD, so the simulation lets it split and rejoin with no saddle, beside any path that has one. DFT didn't test that.", "reaction_energy_eV": {"rev-vdW-DF2": -0.59, "r²SCAN+rVV10": -0.49, "optB88-vdW": -0.59, "RPBE": -0.69}}, {"step": "Al(CH3)2* → Al(CH3)* + CH3*", "times": "9", "note": "Its lowest proposed path had no saddle. Any further barrier is the height of a pose on that path over the lowest one.", "rev-vdW-DF2": [-0.71, 0.0, 13.0, 12.8, 12.6], "r²SCAN+rVV10": [-0.95, 0.0, 13.0, 13.1, 13.1], "optB88-vdW": [-0.56, 0.0, 12.2, 12.0, 11.9], "RPBE": [-0.51, 0.0, 11.5, 11.5, 11.5], "log10_prefactor": 12.8}, {"step": "Al* + CH3* → Al(CH3)*", "times": "18", "rev-vdW-DF2": [-0.53, 0.76, 5.1, 6.6, 7.6], "r²SCAN+rVV10": [-0.5, 0.88, 3.8, 5.5, 6.6], "optB88-vdW": [-0.64, 0.72, 5.5, 6.9, 7.8], "RPBE": [-0.96, 0.7, 5.8, 7.1, 8.0], "bonds_at_the_saddle": "Al–C 2.38 Å", "log10_prefactor": 13.2}]}, {"dose": "H2", "sum": "27 Al(CH3)* + 4 CCHCHCC* + 2 CCHCC* + 73/2 H2(g) → 27 Al* + 14 C2H4(g) + 27 CH4(g)", "steps": [{"step": "CCHCHCC* → CHCHCC* + C*", "times": "4", "rev-vdW-DF2": [0.51, 1.64, -4.9, -1.9, 0.1], "r²SCAN+rVV10": [0.36, 1.57, -4.2, -1.3, 0.7], "optB88-vdW": [0.54, 1.69, -5.4, -2.4, -0.2], "RPBE": [0.81, 1.89, -7.6, -4.2, -1.8], "bonds_at_the_saddle": "C–C 1.96 Å", "log10_prefactor": 12.5}, {"step": "CHCHCC* → CCHCC* + H*", "times": "4", "rev-vdW-DF2": [-0.14, 0.55, 9.1, 9.9, 10.5], "r²SCAN+rVV10": [-0.21, 0.56, 9.0, 9.8, 10.4], "optB88-vdW": [-0.07, 0.63, 8.2, 9.1, 9.8], "RPBE": [-0.07, 0.63, 8.2, 9.1, 9.8], "bonds_at_the_saddle": "C–H 1.60 Å", "log10_prefactor": 14.7}, {"step": "CCHCC* → CHC* + C2*", "times": "6", "rev-vdW-DF2": [0.45, 1.19, 0.2, 2.3, 3.8], "r²SCAN+rVV10": [0.42, 1.09, 1.2, 3.2, 4.5], "optB88-vdW": [0.37, 1.22, -0.2, 2.0, 3.6], "RPBE": [0.64, 1.32, -1.2, 1.2, 2.8], "bonds_at_the_saddle": "C–C 2.13 Å", "log10_prefactor": 12.7}, {"step": "H2(g) → H2*", "times": "73/2", "rev-vdW-DF2": [-0.04, 0.0, 5.8, 5.7, 5.7], "r²SCAN+rVV10": [-0.04, 0.0, 5.8, 5.7, 5.7], "optB88-vdW": [-0.05, 0.0, 5.8, 5.7, 5.7], "RPBE": [0.0, 0.0, 5.8, 5.7, 5.7]}, {"step": "Al(CH3)* → Al* + CH3*", "times": "27", "rev-vdW-DF2": [0.53, 1.29, -1.5, 0.8, 2.4], "r²SCAN+rVV10": [0.5, 1.38, -2.5, 0.0, 1.7], "optB88-vdW": [0.64, 1.37, -2.4, 0.1, 1.8], "RPBE": [0.96, 1.66, -5.5, -2.5, -0.4], "bonds_at_the_saddle": "Al–C 2.38 Å", "log10_prefactor": 12.1}, {"step": "H2* → 2 H*, with no saddle by assumption", "times": "73/2", "note": "Many starts of H2* fell apart as they relaxed on the learned potential PET-MAD, so the simulation lets it split and rejoin with no saddle, beside any path that has one. DFT didn't test that.", "reaction_energy_eV": {"rev-vdW-DF2": -1.43, "r²SCAN+rVV10": -1.67, "optB88-vdW": -1.3, "RPBE": -1.2}}, {"step": "CH3* + H* → CH4*", "times": "27", "rev-vdW-DF2": [1.06, 2.0, 4.1, 5.6], "r²SCAN+rVV10": [0.7, 1.21, 0.3, 2.7, 4.4], "optB88-vdW": [0.29, 1.0, 2.6, 4.6, 6.0], "RPBE": [-0.03, 0.9, 3.7, 5.5, 6.7], "bonds_at_the_saddle": "C–H 1.51 Å", "log10_prefactor": 13.4}, {"step": "CH4* → CH4(g)", "times": "27", "rev-vdW-DF2": [0.12, 0.12, 11.6, 11.6, 11.6], "r²SCAN+rVV10": [0.13, 0.13, 11.5, 11.5, 11.5], "optB88-vdW": [11.2, 11.3, 11.3], "RPBE": [-0.05, 0.0, 13.0, 13.1, 12.8], "log10_prefactor": 12.6}, {"step": "2 C* → C2*", "times": "2", "rev-vdW-DF2": [0.5, 1.68, -4.3, -1.2, 1.0], "r²SCAN+rVV10": [0.77, 1.94, -7.0, -3.5, -1.0], "optB88-vdW": [0.38, 1.67, -4.2, -1.1, 1.1], "RPBE": [0.2, 1.73, -4.9, -1.7, 0.6], "bonds_at_the_saddle": "C–C 2.00 Å", "log10_prefactor": 13.6}, {"step": "C2* + H* → CHC*", "times": "8", "values": "as above"}, {"step": "CHC* + H* → CH2C*", "times": "14", "rev-vdW-DF2": [0.02, 0.92, 3.8, 5.5, 6.7], "r²SCAN+rVV10": [0.06, 0.96, 3.3, 5.1, 6.4], "optB88-vdW": [0.0, 0.95, 3.4, 5.2, 6.5], "RPBE": [-0.16, 0.81, 4.9, 6.4, 7.5], "bonds_at_the_saddle": "C–H 1.48 Å", "log10_prefactor": 13.6}, {"step": "CH2C* + H* → CH2CH*", "times": "14", "rev-vdW-DF2": [0.51, 0.88, 3.4, 5.1, 6.2], "r²SCAN+rVV10": [0.62, 1.01, 2.1, 4.0, 5.3], "optB88-vdW": [0.47, 0.86, 3.6, 5.2, 6.4], "RPBE": [0.91, 3.1, 4.8, 6.0], "bonds_at_the_saddle": "C–H 1.58 Å", "log10_prefactor": 12.8}, {"step": "CH2CH* + H* → C2H4*", "times": "14", "rev-vdW-DF2": [0.2, 0.5, 7.4, 8.4, 9.1], "r²SCAN+rVV10": [0.22, 0.52, 7.3, 8.3, 9.0], "optB88-vdW": [0.18, 0.52, 7.3, 8.3, 9.0], "RPBE": [0.16, 0.51, 7.4, 8.3, 9.0], "bonds_at_the_saddle": "C–H 1.70 Å", "log10_prefactor": 12.8}, {"step": "C2H4* → C2H4(g)", "times": "14", "rev-vdW-DF2": [1.4, 1.4, 2.4, 5.0, 6.7], "r²SCAN+rVV10": [1.69, 1.69, -0.7, 2.4, 4.5], "optB88-vdW": [4.0, 6.3, 7.8], "RPBE": [0.61, 0.61, 10.8, 11.9, 12.6], "log10_prefactor": 17.2}]}]}, "competing_reactions": {"fastest_steps_of_each_reactant_and_ligand": {"Co(EtCp)2*": [{"step": "Co(EtCp)2* → Co(cyclo[C(CHCH3)CHCHCHCH])(EtCp)* + H*", "values": "as above"}, {"step": "Co(EtCp)2* → Co(EtCp)2(g)", "rev-vdW-DF2": [1.73, 1.73, 1.4, 4.5, 6.7], "r²SCAN+rVV10": [1.8, 1.8, 0.6, 3.9, 6.2], "optB88-vdW": [1.65, 1.65, 2.2, 5.2, 7.3], "RPBE": [-0.12, 0.0, 13.0, 13.1, 13.1], "log10_prefactor": 19.8}, {"step": "Co(EtCp)2* → Co(EtCp)* + (EtCp)*", "note": "Its top is the highest of several saddles.", "rev-vdW-DF2": [-1.36, 1.4, 3.4, 4.8], "r²SCAN+rVV10": [-1.32, 1.32, -0.3, 2.0, 3.7], "optB88-vdW": [-1.38, 1.13, 1.8, 3.7, 5.1], "RPBE": [-1.24, 1.05, 2.5, 4.4, 5.7], "bonds_at_the_saddle": "Co–C 2.04 Å", "log10_prefactor": 13.6}], "Al(CH3)3*": [{"step": "Al(CH3)3* → Al(CH3)2* + CH3*", "note": "Its top is the highest of several saddles.", "rev-vdW-DF2": [-0.59, 0.06, 11.9, 12.0, 12.0], "r²SCAN+rVV10": [-0.49, 0.08, 11.6, 11.8, 11.8], "optB88-vdW": [-0.59, 0.08, 11.6, 11.7, 11.8], "RPBE": [-0.69, 0.09, 11.5, 11.7, 11.8], "bonds_at_the_saddle": "Al–C 2.30 Å", "log10_prefactor": 12.5}, {"step": "Al(CH3)3* → Al(CH3)3(g)", "rev-vdW-DF2": [1.33, 1.33, 5.2, 7.5, 9.0], "r²SCAN+rVV10": [1.7, 1.7, 1.2, 4.2, 6.3], "optB88-vdW": [1.21, 1.21, 6.4, 8.5, 9.9], "RPBE": [0.18, 0.18, 13.0, 13.1, 13.1], "log10_prefactor": 19.1}], "H2*": [{"step": "H2* → H2(g)", "values": "as above"}, {"step": "H2* → 2 H*", "rev-vdW-DF2": [-1.43, 0.07, 10.5, 10.5, 10.6], "r²SCAN+rVV10": [-1.67, 0.01, 11.1, 11.1, 11.1], "optB88-vdW": [-1.3, 0.08, 10.3, 10.4, 10.5], "RPBE": [-1.2, 9.6, 9.8, 10.0], "bonds_at_the_saddle": "H–H 0.76 Å", "log10_prefactor": 11.1}], "(EtCp)*": [{"step": "(EtCp)* → cyclo[C(CHCH3)CHCHCHCH]* + H*", "rev-vdW-DF2": [0.25, 11.1, 11.3, 11.5], "r²SCAN+rVV10": [-0.66, 12.2, 12.2, 12.2], "optB88-vdW": [-0.36, 0.34, 10.2, 10.6, 10.8], "RPBE": [-0.24, 0.49, 8.6, 9.2, 9.7], "bonds_at_the_saddle": "C–H 1.46 Å", "log10_prefactor": 13.5}], "CH3*": [{"step": "CH3* → CH2* + H*", "rev-vdW-DF2": [-0.11, 0.39, 9.9, 10.5, 10.9], "r²SCAN+rVV10": [-0.19, 0.43, 9.5, 10.2, 10.6], "optB88-vdW": [-0.01, 0.43, 9.4, 10.1, 10.6], "RPBE": [-0.02, 0.44, 9.4, 10.1, 10.5], "bonds_at_the_saddle": "C–H 1.72 Å", "log10_prefactor": 13.9}, {"step": "CH3* → CH3(g)", "rev-vdW-DF2": [2.3, 2.3, -7.2, -3.0, -0.2], "r²SCAN+rVV10": [2.32, 2.32, -7.3, -3.2, -0.3], "optB88-vdW": [2.18, 2.18, -5.8, -1.9, 0.8], "RPBE": [1.69, 1.69, -0.7, 2.3, 4.4], "log10_prefactor": 17.2}]}, "the_precursor_alone": {"about": "One dose and purge of the precursor on the clean face at 400 °C, in rev-vdW-DF2's simulation.", "gases_given_off_less_taken_up_per_nm2": {"H2(g)": 9.9, "Co(EtCp)2(g)": -1.6}, "left_on_each_nm2": {"CCHCHCC*": 2.3, "CCHCC*": 1.6, "CCHCHCHC*": 0.94, "Co*": 0.28}, "one_of_its_routes": "Co(EtCp)2(g) → Co(s) + 2 CCHCHCHC* + CCHCC* + 11/2 H2(g)", "steps": [{"step": "Co(EtCp)2(g) → Co(EtCp)2*", "values": "as above"}, {"step": "Co(EtCp)2* → Co(cyclo[C(CHCH3)CHCHCHCH])(EtCp)* + H*", "values": "as above"}, {"step": "Co(cyclo[C(CHCH3)CHCHCHCH])(EtCp)* → Co(EtCp)* + cyclo[C(CHCH3)CHCHCHCH]*", "values": "as above"}, {"step": "Co(EtCp)* → Co(cyclo[C(CHCH3)CHCHCHCH])* + H*", "values": "as above"}, {"step": "Co(cyclo[C(CHCH3)CHCHCHCH])* → Co* + cyclo[C(CHCH3)CHCHCHCH]*", "values": "as above"}, {"step": "cyclo[C(CHCH3)CHCHCHCH]* → cyclo[C(CHCH2)CHCHCHCH]* + H*", "times": "2", "values": "as above"}, {"step": "cyclo[C(CHCH2)CHCHCHCH]* → cyclo[C(CHCH)CHCHCHCH]* + H*", "times": "2", "values": "as above"}, {"step": "cyclo[C(CHCH)CHCHCHCH]* → cyclo[C(CCH)CHCHCHCH]* + H*", "times": "2", "values": "as above"}, {"step": "cyclo[C(CCH)CHCHCHCH]* → cyclo[C(CCH)CCHCHCH]* + H*", "times": "2", "values": "as above"}, {"step": "cyclo[C(CCH)CCHCHCH]* → cyclo[C(CC)CCHCHCH]* + H*", "times": "2", "values": "as above"}, {"step": "cyclo[C(CC)CCHCHCH]* → CCHCHCHCCC*", "times": "2", "values": "as above"}, {"step": "CCHCHCHCCC* → CCHCHCHC* + C2*", "times": "2", "values": "as above"}, {"step": "C2* + H* → CHC*", "values": "as above"}, {"step": "CHC* + C2* → CCHCC*", "values": "as above"}, {"step": "2 H* → H2*, with no saddle by assumption", "times": "11/2", "values": "as above"}, {"step": "H2* → H2(g)", "times": "11/2", "values": "as above"}, {"step": "Co* → Co(s)", "values": "as above"}]}, "by_thermodynamics": {"about": "Each reactant's most favourable overall reaction by itself or with the film, whatever its rate, among the calculated solids and this network's gases, by rev-vdW-DF2's free energy at 300 °C.", "Co(EtCp)2": {"reaction": "Co(EtCp)2(g) → Co(s) + 19/2 C(s) + 9/2 CH4(g)", "electronic energy, and free energy at 200, 300 and 400 °C with each gas at 1 bar, in eV": {"rev-vdW-DF2": [-5.18, -7.31, -7.7, -8.08], "r²SCAN+rVV10": [-5.29, -7.42, -7.81, -8.19], "optB88-vdW": [-5.34, -7.47, -7.86, -8.23], "RPBE": [-4.39, -6.52, -6.92, -7.29]}, "agreement": "The functionals agree on the sign at 300 °C, where they differ by up to 0.94 eV, or 12% of its mean size."}, "Al(CH3)3": {"reaction": "Al(CH3)3(g) → 1/4 Al4C3(s) + 9/4 CH4(g)", "electronic energy, and free energy at 200, 300 and 400 °C with each gas at 1 bar, in eV": {"rev-vdW-DF2": [-1.58, -1.92, -1.98, -2.05], "r²SCAN+rVV10": [-1.71, -2.04, -2.11, -2.17], "optB88-vdW": [-1.54, -1.87, -1.94, -2.01], "RPBE": [-1.28, -1.62, -1.69, -1.75]}, "agreement": "The functionals agree on the sign at 300 °C, where they differ by up to 0.42 eV, or 22% of its mean size."}, "H2": "none"}, "decomposition_in_the_gas": {"method": "Single points in Gaussian bases in our DFT code, on PBE0-D3(BJ) structures, for the single steps that a search with the learned potential OrbMol-v2 found likeliest. Saddles have transition-state theory's rates, and bonds that break without one a ceiling, from rejoining at every collision. The rates are for 10 Pa of the vapour in 100 Pa of N2, and are forward ones alone, so less is lost where the products rejoin. Surfaces, chains and routes of several steps aren't counted, and can be far faster. Against 5 measured rates of silanes' and aluminium alkyls' eliminations at high pressure, the rates were off by a mean factor of 18.1 in ωB97M-V, 19.8 in PBE0-D3(BJ) and 86.0 in r²SCAN-D4. As free-energy barriers, in ωB97M-V, 8 differences between them of over 0.2 eV (0.68 on average) were 29% off, and 100% had the right sign. So ωB97M-V missed our pass mark (tenfold, with differences under 50% off and 85% right in sign). No transition metal's rate was checked, nor the slowing at low pressure. These rates aren't in the simulation.", "Co(EtCp)2": {"fastest_at_400_°C": "Co(EtCp)2 → Co(cyclo[C(CH2)CHCHCHCH])(EtCp) + CH3", "doubts": ["Some of these results are doubtful; see the notes after them."], "log10 of a ceiling on the calculated channels' forward rate per second at 200, 300 and 400 °C": {"ωB97M-V": [-14.2, -8.6, -4.6], "PBE0-D3(BJ)": [-12.2, -7.0, -3.3], "r²SCAN-D4": [-6.2, -2.0, 0.9], "ωB97M(2)": [-1.8, 1.6, 4.0]}, "notes_on_the_results": {"doubts": ["The energy of Co(EtCp)2 → Co(cyclo[C(CH2)CHCHCHCH])(EtCp) + CH3 by ωB97M(2) lies 40 kJ/mol outside the other functionals' 238 to 310 (all electronic). Either side may be wrong."]}}, "Al(CH3)3": {"fastest_at_400_°C": "Al(CH3)3 → Al(CH3)2 + CH3", "log10 of a ceiling on the calculated channels' forward rate per second at 200, 300 and 400 °C": {"ωB97M-V": [-21.6, -14.8, -9.9], "PBE0-D3(BJ)": [-18.9, -12.6, -8.1], "r²SCAN-D4": [-17.6, -11.4, -7.1], "ωB97M(2)": [-21.1, -14.3, -9.6], "CCSD(T)": [-20.3, -13.7, -9.0]}}, "H2": {"fastest_at_400_°C": "H2 → 2 H", "log10 of a ceiling on the calculated channels' forward rate per second at 200, 300 and 400 °C": {"ωB97M-V": [-39.8, -31.6, -25.8], "PBE0-D3(BJ)": [-38.0, -30.1, -24.5], "r²SCAN-D4": [-39.4, -31.3, -25.6], "ωB97M(2)": [-39.8, -31.6, -25.8], "CCSD(T)": [-40.2, -31.9, -26.1]}}}}, "simulated_growth": {"about": "Simulated every 25 °C. Growth is the metal's atoms a nm² in the last cycle, and counts from 0.15. It's unlimited, as in chemical vapour deposition, if it's over 30 or if a dose of the precursor by itself still deposits over a quarter as much after 200 to 1,900 s of it, on the shared steps, which lack any traps or routes that this cycle's add. That deposit may then still be changing, by tenfold or more. What one reactant deposits otherwise is named at about that share, and etching is a net loss of the metal. Such rates assume an endless supply of gas. Self-limited growth needn't be saturated, since the cycle may clear the residues that stop a reactant by itself. A window is where growth is self-limited, the metal's share of the deposit is within 9 at.% of the film's, the precursor doesn't go on depositing with its residues, and no foreign solid is named. One is named only if it's favoured at the end of every dose (in unlimited growth, of the precursor's), among the elements and the incomplete set of compounds, nearly all binary, that were calculated. The face also has to hold over one atom a nm² of each of its foreign elements, even if only in whole ligands, so a solid may be favoured within a window too. Of several, the one that gains most for each of its atoms is named, though another may be more stable. Wherever growth passed those tests as self-limited, up to five cycles were also run with the precursor's dose 100 times as long, and likewise with that of any co-reactant with Al or Zn. The precursor's part of a deposit is its metal, and that co-reactant's is all the rest. Unless that part was then under 4.5 atoms a nm², or under 7.5 times the usual growth, whole runs followed with the dose 10 and 100 times as long, and one that swings gives its mean. A rise from one length to the next is steep if each usual dose's length adds over 0.15 atoms a nm², and over a quarter of the usual growth. Growth doesn't count as self-limited where that part passes 45 atoms a nm² (80 for the precursor on a metal, with a co-reactant of Si or B, or with one of Al or Zn where the precursor alone deposits under 0.15) with or after a steep rise, even if it then levels off. Where the hundredfold dose gave under 45, but over 13.5 and over 22.5 times the usual growth, a dose 1,000 times as long was run too, which counts only if its own rise is steep. All those runs start from the clean face, which a longer dose can poison sooner, so a rise can be missed. The amounts are given up to 400 °C, and not for the further runs. All four functionals put every checked deposition from a halide, a carbonyl or RuO4 too far uphill, by about half of its enthalpy's mean size, so a lack of growth, or etching, may be false even where they agree.", "doubt": "The precursor's carbon has no sink in the model's main runs, so any that stays shuts the face, and limits the growth by assumption. A lack of deposition by the precursor alone, or a window's upper end, is therefore no sign that it's stable. In the other limit, if its carbon can also become graphite with no barrier, which may be too easy, the precursor alone first goes on depositing at 550 °C in rev-vdW-DF2. Only bare C atoms and chains become graphite, so any other fragments can jam the face, and delay that by over 100 K.", "rev-vdW-DF2": {"outcomes": {"50 to 100 °C": "no growth of CoAl", "125 to 150 °C": "no growth of CoAl, with solid C favoured", "175 to 225 °C": "no growth of CoAl", "250 to 275 °C": "no growth of CoAl, with solid C favoured", "300 to 325 °C": "no growth of CoAl, with solid Al4C3 favoured", "350 to 400 °C": "the cycles deposit an excess of the co-reactant's metal, with solid Al4C3 favoured", "425 °C": "self-limited growth, off the film's composition, with solid Al4C3 favoured", "450 to 500 °C": "self-limited growth, off the film's composition, with solid C favoured", "525 to 650 °C": "self-limited growth, off the film's composition"}, "°C": [100, 150, 200, 250, 300, 350, 400], "Co in a cycle": [0, 0, 0, 0, 0, 0, 0], "Al in a cycle": [0.0092, 0, 0, 0, 0.13, 1.6, 3.5], "Co from the precursor alone, with no sink for its carbon": [0, 0, 0, 0, 0, 0, 0], "Co from the precursor alone, if its residues can form solids, and its carbon graphite, with no barrier": [0, 0, 0, 0, 0, 0, 0], "still_changing_in_the_last_cycle": "300 °C", "C left in broken ligands by its first dose": [18, 23, 23, 23, 23, 23, 22], "at_325_°C_where_the_cycles_give_no_growth": {"left_on_each_nm2": {"Al*": 14, "Al(CH3)*": 5.1, "CCHCHCHC*": 4.0, "AlH*": 1.4}}}, "r²SCAN+rVV10": {"outcomes": {"50 to 275 °C": "no growth of CoAl", "300 to 325 °C": "no growth of CoAl, with solid C favoured", "350 to 375 °C": "no growth of CoAl, with solid Al4C3 favoured", "400 °C": "the cycles deposit an excess of the co-reactant's metal, with solid Al4C3 favoured", "425 °C": "self-limited growth, off the film's composition, with solid Al4C3 favoured", "450 °C": "self-limited growth, off the film's composition, with solid Al4C3 favoured; a dose converts or removes nearly all of the main solid within reach, so the amounts may depend on that assumed depth", "475 °C": "self-limited growth, off the film's composition", "500 °C": "self-limited growth, off the film's composition; a dose converts or removes nearly all of the main solid within reach, so the amounts may depend on that assumed depth", "525 to 650 °C": "self-limited growth, off the film's composition"}, "°C": [100, 150, 200, 250, 300, 350, 400], "Co in a cycle": [0, 0, 0, 0, 0, 0, 0], "Al in a cycle": [0, 0, 0, 0, 0, 0.31, 1.8], "Co from the precursor alone, with no sink for its carbon": [0, 0, 0, 0, 0, 0, 0], "Co from the precursor alone, if its residues can form solids, and its carbon graphite, with no barrier": [0, 0.011, 0, 0, 0, 0, 0], "C left in broken ligands by its first dose": [17, 19, 22, 23, 23, 23, 22], "at_375_°C_where_the_cycles_give_no_growth": {"left_on_each_nm2": {"Al*": 14, "Al(CH3)*": 5.7, "CCHCHCHC*": 2.8, "CCHCHCC*": 2.1}}}, "optB88-vdW": {"outcomes": {"50 °C": "no growth of CoAl, with solid C favoured", "75 to 125 °C": "no growth of CoAl", "150 to 175 °C": "no growth of CoAl, with solid C favoured", "200 to 225 °C": "no growth of CoAl", "250 to 300 °C": "no growth of CoAl, with solid C favoured", "325 °C": "no growth of CoAl, with solid Al4C3 favoured", "350 to 400 °C": "the cycles deposit an excess of the co-reactant's metal, with solid Al4C3 favoured", "425 to 450 °C": "self-limited growth, off the film's composition, with solid Al4C3 favoured", "475 °C": "self-limited growth, off the film's composition, with solid C favoured; a dose converts or removes nearly all of the main solid within reach, so the amounts may depend on that assumed depth", "500 °C": "self-limited growth, off the film's composition, with solid C favoured", "525 °C": "self-limited growth, off the film's composition; a dose converts or removes nearly all of the main solid within reach, so the amounts may depend on that assumed depth", "550 to 650 °C": "self-limited growth, off the film's composition"}, "°C": [100, 150, 200, 250, 300, 350, 400], "Co in a cycle": [0, 0, 0, 0, 0, 0, 0.082], "Al in a cycle": [0, 0, 0, 0, 0, 1.3, 2.4], "Co from the precursor alone, with no sink for its carbon": [0, 0, 0, 0, 0, 0, 0], "Co from the precursor alone, if its residues can form solids, and its carbon graphite, with no barrier": [0, 0, 0, 0, 0, 0, 0], "still_changing_in_the_last_cycle": "150 and 275 °C", "C left in broken ligands by its first dose": [18, 23, 23, 23, 23, 23, 22], "at_325_°C_where_the_cycles_give_no_growth": {"left_on_each_nm2": {"Al*": 14, "Al(CH3)*": 6.2, "CCHCHCHC*": 4.8, "AlH*": 0.38}}}, "RPBE": {"outcomes": {"50 °C": "no growth of CoAl, with solid C favoured", "75 to 125 °C": "no growth of CoAl", "150 to 400 °C": "no growth of CoAl, with solid C favoured", "425 to 525 °C": "the cycles deposit an excess of the co-reactant's metal, with solid C favoured", "550 to 650 °C": "the cycles deposit an excess of the co-reactant's metal"}, "°C": [100, 150, 200, 250, 300, 350, 400], "Co in a cycle": [0, 0, 0, 0, 0, 0, 0], "Al in a cycle": [0, 0, 0, 0.13, 0.81, 0.025, 0.37], "Co from the precursor alone, with no sink for its carbon": [0, 0, 0, 0, 0, 0, 0], "Co from the precursor alone, if its residues can form solids, and its carbon graphite, with no barrier": [0, 0, 0, 0, 0, 0, 0], "still_changing_in_the_last_cycle": "225 to 250 and 325 to 375 °C", "C left in broken ligands by its first dose": [0, 0, 0, 0, 0, 0, 0], "at_400_°C_where_the_cycles_give_no_growth": {"left_on_each_nm2": {"Al*": 13, "CCHCHCHC*": 3.6, "Al(CH3)*": 1.2, "CCHCHCC*": 1.1}}}, "rev-vdW-DF2, if every adsorbate crowds every other": {"50 to 175 °C": "no growth of CoAl", "200 to 275 °C": "no growth of CoAl, with solid C favoured", "300 to 375 °C": "no growth of CoAl", "400 to 475 °C": "self-limited growth, off the film's composition, with solid C favoured", "500 to 525 °C": "self-limited growth, off the film's composition", "550 °C": "self-limited growth", "575 to 650 °C": "no growth of CoAl"}}, "one_simulated_cycle": {"about": "Cycle 87 of rev-vdW-DF2's simulation at 425 °C, on each nm². Only the largest amounts are given.", "doses": [{"dose": "Co(EtCp)2", "gases_given_off_less_taken_up": {"H2(g)": 1.8, "Co(EtCp)2(g)": -0.28}, "left_after_its_purge": {"Al*": 14, "CCHCHCC*": 2.6, "CCHCC*": 1.9, "AlH*": 0.9, "C2*": 0.052, "C*": 0.051}, "change_in_solids": {"Al(s)": -0.84, "Co2Al9(s)": 0.13}}, {"dose": "Al(CH3)3", "gases_given_off_less_taken_up": {"Al(CH3)3(g)": -2.8, "H2(g)": 2.2, "C2H2(g)": 0.35, "CH3(g)": 0.052}, "left_after_its_purge": {"Al*": 14, "Al(CH3)*": 6.7, "CCHCHCC*": 3.1, "CCHCC*": 1.6, "CCHCHCHC*": 0.075}, "change_in_solids": {"Al(s)": -3.0}}, {"dose": "H2", "gases_given_off_less_taken_up": {"H2(g)": -6.0, "CH4(g)": 5.2, "C2H4(g)": 3.1}, "left_after_its_purge": {"Al*": 14, "CCHCHCC*": 1.9, "CCHCC*": 1.5, "AlH*": 1.3, "C*": 0.84, "C2*": 0.29}, "change_in_solids": {"Al(s)": 5.4}}]}, "simulated_window_up_to_400_°C": {"rev-vdW-DF2": "none", "r²SCAN+rVV10": "none", "optB88-vdW": "none", "RPBE": "none", "agreement": "No functional has one.", "rev-vdW-DF2, if every adsorbate crowds every other": "none"}}